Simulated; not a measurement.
{"formula": "YAu6Sn", "space_group": "C2/m", "property": "relaxed structure and formation energy", "method": {"name": "r²SCAN", "program": "dft", "known_error": "On alloys and other crystals with few anions or none in our tests, it missed measured formation enthalpies by 0.05 eV per atom and volumes by 1.5% on average. Its competing phases and elements may have used any of our builds. Put on one zero, their energies agreed within 0.13 meV per atom in nine of ten, but about one magnetic run in fifty ended in another state."}, "notes": ["A learned potential took the relaxation's first steps, and DFT finished it. No distortion of lower symmetry was looked for, except any that an order of spins or orbitals brings, so the crystal may be unstable against one.", "The values with spin–orbit coupling rest on a further run, with no atom moved. All the others leave it out.", "The hull is built from a list of measured and predicted phases of these elements, in the same method. Most of those were relaxed by a learned potential and then loosely by DFT, which in a few left the potential's cell as it was.", "In our tests the cohesive energies of 22 transition metals missed by 0.4 eV per atom on average, and a compound carries its elements' errors in proportion.", "The states at the Fermi level are averaged over about 0.1 eV.", "A label such as Au1 counts that element's sites, in the structure's order.", "The formation energy is relative to hcp Y (ferromagnetic in r²SCAN, unlike the real metal; the moments lower that metal by about 40 meV per Y atom), fcc Au and grey Sn.", "Our list of phases has no other structure of this formula, so none was compared.", "r²SCAN puts grey tin, the reference for Sn, about 0.1 eV per atom too far below white tin, the metal (against the real difference in Mehl et al., arXiv:2010.07168). So a metal's formation energy can be about 0.1 eV too high for each Sn atom, as our fit to measured intermetallics also finds, with a wide scatter. That changes its energy above the hull only where elemental Sn is a competing phase."], "structure": {"cell": {"a": 9.352, "b": 4.458, "c": 8.291, "beta": 116.43}, "sites": [["Y", "2a", 0, 0, 0], ["Au", "4i", 0.2497, 0, 0.383], ["Au", "4i", 0.2581, 0, 0.8676], ["Au", "4i", 0.4871, 0, 0.2437], ["Sn", "2c", 0, 0, 0.5]], "relaxed_in": "r²SCAN", "before_relaxation": {"source": "a calculated one from the Alexandria database", "space_group": "C2/m", "cell": {"a": 9.463, "b": 4.484, "c": 8.388, "beta": 116.77}, "sites": [["Y", "2a", 0, 0, 0], ["Au", "4i", 0.2491, 0, 0.3815], ["Au", "4i", 0.2573, 0, 0.8702], ["Au", "4i", 0.4905, 0, 0.2452], ["Sn", "2c", 0, 0, 0.5]]}}, "values": {"formation_energy_eV_per_atom": -0.371, "energy_above_hull_meV_per_atom": 51, "cohesive_energy_eV_per_atom": 3.86, "band_gap_eV": 0.0, "states_at_fermi_level_per_eV_per_atom": 0.24, "unenhanced_sommerfeld_coefficient_mJ_per_K2_per_mol_of_atoms": 0.56, "density_g_per_cm3": 14.91, "volume_Å3_per_atom": 19.34, "magnetic_order": "none", "formation_energy_with_spin_orbit_eV_per_atom": -0.369, "band_gap_with_spin_orbit_eV": 0.0, "states_at_fermi_level_with_spin_orbit_per_eV_per_atom": 0.24, "dimensions_of_bonding": 3, "is_polar": false, "nearest_neighbours_Å": {"Au–Au": 2.89, "Au–Sn": 2.9, "Y–Au": 2.99}, "neighbours": {"Y": "12 Au at 2.99 to 3.06 Å [cuboctahedron]", "Au1": "3 Sn (1 at 2.90 and 2 at 3.06 Å), 8 Au at 2.92 to 3.13 Å and 1 Y at 2.99 Å", "Au2": "8 Au at 2.89 to 3.18 Å, 1 Sn at 2.93 Å and 3 Y (2 at 3.01 and 1 at 3.06 Å) [cuboctahedron]", "Au3": "8 Au at 2.89 to 3.13 Å, 2 Sn at 3.04 Å and 2 Y at 3.05 Å [cuboctahedron]", "Sn": "12 Au at 2.90 to 3.06 Å [cuboctahedron]"}, "lowest_mixture_of_other_formulas": [{"formula": "YAu6", "space_group": "P4_2/ncm", "share_of_atoms": 0.438, "formation_energy_eV_per_atom": -0.448, "structure_is_by_analogy": true}, {"formula": "YAu4", "space_group": "I4/m", "share_of_atoms": 0.312, "formation_energy_eV_per_atom": -0.62, "structure_is_by_analogy": true}, {"formula": "AuSn", "space_group": "P6_3/mmc", "share_of_atoms": 0.25, "formation_energy_eV_per_atom": -0.13, "structure_is_from": "the Materials Project"}], "energy_above_that_mixture_meV_per_atom": 51}, "notes_on_the_results": {"notes": ["No lower state came from starting with parallel spins."]}, "run_times": {"relaxation_and_ground_state": ["The learned potential PET-MAD, first guess at the structure, which DFT may not use (8 atoms): 15 s on 4 vCPUs (AMD EPYC).", "r²SCAN single point, 2 runs (8 atoms): 10 s (64 k-points, spin-polarised) and 11 s (240 k-points, light settings) on 4 vCPUs (AMD EPYC).", "r²SCAN single point, 3 runs (8 atoms): from 7 s (240 k-points, spin-polarised, light settings) to 12 s (576 k-points) on 16 vCPUs (AMD EPYC), summing to 27 s.", "r²SCAN relaxation (8 atoms, 240 k-points, 8 steps): 15 s on 16 vCPUs (AMD EPYC).", "r²SCAN single point with band energies (8 atoms, 324 k-points, bands at 414 k-points): 22 s on 16 vCPUs (AMD EPYC).", "r²SCAN single point with density of states (8 atoms, 147 k-points, 1,176-point k-mesh for the density of states): 10 s on 16 vCPUs (AMD EPYC).", "r²SCAN+SOC single point with density of states (8 atoms, 147 k-points, 1,176-point k-mesh for the density of states): 43 s on 16 vCPUs (AMD EPYC).", "Together these used 34 vCPU-minutes."]}}